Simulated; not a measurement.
{"formula": "HfVO4", "space_group": "C2/m", "property": "infrared spectrum", "method": {"name": "r²SCAN+U (U = 1 eV on V), from the harmonic vibrations at Γ and the Born charges, with those charges from Berry phases, and with the electronic permittivity in HSE06", "program": "dft", "known_error": "In our tests of r²SCAN on 200 measured infrared and Raman lines of 41 crystals, half of the frequencies were within 1.6% and nine in ten within 7%, soft ones worst, but no intensity was compared with a measurement; none of those tests was on a magnet."}, "notes": ["In our tests HSE06's electronic permittivity was 5% below the measured one in MnO, and 7 to 25% below PBEsol+U's in four oxides.", "By symmetry, the optical modes are 12Ag + 6Bg, seen in Raman spectra alone; and 5Au + 10Bu, seen in infrared spectra alone.", "Only a few kinds of bond are examined in naming a mode's motion, so it may also stretch others.", "The lines are at their harmonic, transverse frequencies. Stability away from Γ wasn't calculated. Intensities are areas, averaged over directions and for a mole of the formula as it's written. A relative one has the largest as 100, and is null where symmetry forbids the line. Brackets give the direction of the field that is absorbed. Only the main shares of the kinetic energy are given.", "The values leave out spin–orbit coupling.", "The remaining notes are on the crystal's structure and ground state.", "r²SCAN+U can choose the wrong magnetic order, or give one to a crystal that really has none.", "A U can give moments to a compound with one d electron that really has none, as it does the metal SrVO₃, and VO₂, whose ions really pair."], "caution": "Some of these results are doubtful; see the notes after them.", "values": {"infrared_active_lines": 15, "strongest_line_cm-1": 410, "its_intensity_km_per_mol": 1656, "total_intensity_km_per_mol": 7786, "highest_polar_longitudinal_frequency_cm-1": 1029, "lines": [{"frequency_cm-1": 85, "symmetry": "Bg", "relative_intensity": null, "raman_active": true, "kinetic_energy": "Hf 88%"}, {"frequency_cm-1": 95, "symmetry": "Ag", "relative_intensity": null, "raman_active": true, "kinetic_energy": "Hf 82%"}, {"frequency_cm-1": 130, "symmetry": "Ag", "relative_intensity": null, "raman_active": true, "kinetic_energy": "O 48%, Hf 41%"}, {"frequency_cm-1": 159, "symmetry": "Bg", "relative_intensity": null, "raman_active": true, "kinetic_energy": "O 56%, V 39%"}, {"frequency_cm-1": 167, "symmetry": "Au (∥ b)", "relative_intensity": 1, "raman_active": false, "kinetic_energy": "V 38%, O 32%, Hf 31%"}, {"frequency_cm-1": 181, "symmetry": "Ag", "relative_intensity": null, "raman_active": true, "kinetic_energy": "O 43%, Hf 32%, V 25%"}, {"frequency_cm-1": 187, "symmetry": "Bu (⊥ b)", "relative_intensity": 8, "raman_active": false, "kinetic_energy": "O 52%, Hf 27%, V 22%"}, {"frequency_cm-1": 207, "symmetry": "Bg", "relative_intensity": null, "raman_active": true, "kinetic_energy": "O 99%"}, {"frequency_cm-1": 217, "symmetry": "Au (∥ b)", "relative_intensity": 6, "raman_active": false, "kinetic_energy": "O 80%, V 18%"}, {"frequency_cm-1": 253, "symmetry": "Bu (⊥ b)", "relative_intensity": 26, "raman_active": false, "kinetic_energy": "O 75%, Hf 18%"}, {"frequency_cm-1": 259, "symmetry": "Bg", "relative_intensity": null, "raman_active": true, "kinetic_energy": "V 53%, O 45%"}, {"frequency_cm-1": 265, "symmetry": "Ag", "relative_intensity": null, "raman_active": true, "kinetic_energy": "O 68%, V 25%"}, {"frequency_cm-1": 281, "symmetry": "Bu (⊥ b)", "relative_intensity": 22, "raman_active": false, "kinetic_energy": "O 77%"}, {"frequency_cm-1": 283, "symmetry": "Au (∥ b)", "relative_intensity": 10, "raman_active": false, "kinetic_energy": "O 81%, V 18%"}, {"frequency_cm-1": 306, "symmetry": "Ag", "relative_intensity": null, "raman_active": true, "kinetic_energy": "V 39%, O 37%, Hf 24%"}, {"frequency_cm-1": 308, "symmetry": "Bu (⊥ b)", "relative_intensity": 1, "raman_active": false, "kinetic_energy": "O 64%, V 24%"}, {"frequency_cm-1": 360, "symmetry": "Ag", "relative_intensity": null, "raman_active": true, "kinetic_energy": "O 63%, V 27%"}, {"frequency_cm-1": 377, "symmetry": "Bu (⊥ b)", "relative_intensity": 7, "raman_active": false, "kinetic_energy": "O 54%, V 39%"}, {"frequency_cm-1": 410, "symmetry": "Au (∥ b)", "relative_intensity": 100, "raman_active": false, "kinetic_energy": "O 89%"}, {"frequency_cm-1": 410, "symmetry": "Ag", "relative_intensity": null, "raman_active": true, "kinetic_energy": "O 87%"}, {"frequency_cm-1": 454, "symmetry": "Bu (⊥ b)", "relative_intensity": 80, "raman_active": false, "kinetic_energy": "O 69%, V 31%"}, {"frequency_cm-1": 455, "symmetry": "Ag", "relative_intensity": null, "raman_active": true, "kinetic_energy": "O 82%, V 18%"}, {"frequency_cm-1": 495, "symmetry": "Bu (⊥ b)", "relative_intensity": 42, "raman_active": false, "kinetic_energy": "O 91%"}, {"frequency_cm-1": 501, "symmetry": "Ag", "relative_intensity": null, "raman_active": true, "kinetic_energy": "O 96%", "motion": "stretches V–O"}, {"frequency_cm-1": 515, "symmetry": "Bg", "relative_intensity": null, "raman_active": true, "kinetic_energy": "O 96%"}, {"frequency_cm-1": 521, "symmetry": "Bu (⊥ b)", "relative_intensity": 31, "raman_active": false, "kinetic_energy": "O 91%"}, {"frequency_cm-1": 541, "symmetry": "Ag", "relative_intensity": null, "raman_active": true, "kinetic_energy": "O 93%"}, {"frequency_cm-1": 647, "symmetry": "Au (∥ b)", "relative_intensity": 32, "raman_active": false, "kinetic_energy": "O 97%"}, {"frequency_cm-1": 659, "symmetry": "Bg", "relative_intensity": null, "raman_active": true, "kinetic_energy": "O 97%"}, {"frequency_cm-1": 676, "symmetry": "Bu (⊥ b)", "relative_intensity": 22, "raman_active": false, "kinetic_energy": "O 98%"}, {"frequency_cm-1": 700, "symmetry": "Ag", "relative_intensity": null, "raman_active": true, "kinetic_energy": "O 94%", "motion": "stretches V–O"}, {"frequency_cm-1": 881, "symmetry": "Bu (⊥ b)", "relative_intensity": 81, "raman_active": false, "kinetic_energy": "O 87%", "motion": "stretches V–O"}, {"frequency_cm-1": 900, "symmetry": "Ag", "relative_intensity": null, "raman_active": true, "kinetic_energy": "O 84%, V 16%", "motion": "stretches V–O"}]}, "structure": {"cell": {"a": 12.716, "b": 3.86, "c": 6.651, "beta": 107.37}, "sites": [["Hf", "4i", 0.105, 0, 0.2097], ["V", "4i", 0.1952, 0, 0.7931], ["O", "4i", 0.0605, 0, 0.8788], ["O", "4i", 0.1287, 0, 0.5346], ["O", "4i", 0.265, 0, 0.1409], ["O", "4i", 0.3465, 0, 0.7681]], "relaxed_in": "r²SCAN+U (U = 1 eV on V)", "starting_structure": "a calculated one from the Alexandria database"}, "ground_state": {"method": "r²SCAN+U", "program": "dft", "energy_above_hull_meV_per_atom": 48, "magnetic_order": "ferromagnetic", "kind_of_order_is_decided_in_this_method": false}, "notes_on_the_results": {"notes": ["The second strongest line, at 881 cm⁻¹, is 81% as strong as the strongest, so a small error could make them change places.", "The Born charges, as means over directions and each element's atoms, are 5.35 for Hf, 4.63 for V and −2.50 for O. A line's dipole needn't follow from the mean Born charges, since their principal values run from −5.22 to −0.83 for O.", "The remaining notes are on the crystal's structure and ground state.", "The magnetic order is undecided, since the lowest states are too close to rank with confidence.", "The gap depends on the order: in r²SCAN+U and on the same k-points, another state, with opposed spins and no net moment, has a gap that is 0.19 eV wider."]}, "run_times": {"this_property": ["r²SCAN+U finite-difference Γ-point phonons with their ground state (12 atoms, 144 k-points, spin-polarised): 6.8 min on 16 vCPUs (AMD EPYC).", "r²SCAN+U single point with Berry-phase polarisation, 25 runs (12 atoms, 600 k-points, spin-polarised): 1.7 to 3.7 min each on 16 vCPUs (AMD EPYC), summing to 65 min.", "HSE06 single point (12 atoms, 72 k-points, spin-polarised): 3.0 min on 16 vCPUs (AMD EPYC).", "HSE06 DFPT permittivity and Born charges with their ground state (12 atoms, 72 k-points, spin-polarised): 21 min on 32 vCPUs (AMD EPYC).", "Together these used 31 vCPU-hours."]}}